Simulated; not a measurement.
{"formula": "Sr3Ir2As4", "space_group": "C2/m", "property": "Bader charges", "method": {"name": "r²SCAN, with Bader's analysis of the density", "program": "our DFT code", "known_error": "In our tests on over 100 crystals, our DFT code's and VASP's mean charges of an element differed by 0.01 e in the median, and by about 0.3 e at most, in perchlorates, where our DFT code's match a calculation with all the electrons."}, "notes": ["Sites are numbered by element in the order of the structure's list, and are given only where an element's atoms differ by 0.05 e or more.", "A Bader charge is not an oxidation state: in a salt it's usually smaller, and in an alloy it also counts how the atoms share the space.", "Our own script averages the atoms' charges, and gives any maximum of the density on a bond between two like atoms of a non-metal or metalloid to those atoms.", "Electrons between the atoms, as in an electride, count as an atom's unless the density has a maximum there.", "The values leave out spin–orbit coupling."], "structure": {"cell": {"a": 12.092, "b": 4.351, "c": 8.888, "beta": 113.95}, "sites": [["Sr", "2a", 0, 0, 0], ["Sr", "4i", 0.3802, 0, 0.2897], ["Ir", "4i", 0.3052, 0, 0.6224], ["As", "4i", 0.1071, 0, 0.3933], ["As", "4i", 0.2996, 0, 0.8977]], "relaxed_in": "r²SCAN", "starting_structure": "a calculated one from the Alexandria database"}, "values": {"mean_charges_e": {"Sr": 1.4, "Ir": -0.67, "As": -0.72}, "charges_of_unlike_sites_e": {"As1": -0.43, "As2": -1.01}, "mean_basin_volumes_Å3": {"Sr": 19.1, "Ir": 23.2, "As": 27.5}}, "ground_state": {"method": "r²SCAN", "program": "our DFT code", "energy_above_hull_meV_per_atom": 85, "magnetic_order": "none"}, "run_times": {"this_property": ["Our DFT code, r²SCAN single point with Bader charges (9 atoms, 480 k-points): 13 s on 16 vCPUs (AMD EPYC)."]}}